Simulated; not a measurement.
{"formula": "Te3Cl2", "space_group": "P2_1/c", "property": "relaxed structure and formation energy", "method": {"name": "r²SCAN+rVV10", "program": "dft", "known_error": "On crystals of molecules or chains in our tests, it missed measured formation enthalpies by 0.07 eV per atom and volumes by 3% on average. Its competing phases and elements may have used one too. Put on one zero, their energies agreed within 0.13 meV per atom in nine of ten, but about one magnetic run in fifty ended in another state."}, "notes": ["A learned potential took the relaxation's first steps, and DFT finished it. No distortion of lower symmetry was looked for, except any that an order of spins or orbitals brings, so the crystal may be unstable against one.", "The values with spin–orbit coupling rest on a further run, with no atom moved. All the others leave it out.", "The hull is built from a list of measured and predicted phases of these elements, in the same method. Most of those were relaxed by a learned potential and then loosely by DFT, which in a few left the potential's cell as it was.", "A label such as Te1 counts that element's sites, in the structure's order.", "The formation energy is relative to trigonal Te and Cl₂ molecules.", "Our list of phases has no other structure of this formula, so none was compared.", "The gap in r²SCAN+rVV10 is typically 20 to 30% too narrow, by our tests."], "values": {"formation_energy_eV_per_atom": -0.421, "energy_above_hull_meV_per_atom": 0, "cohesive_energy_eV_per_atom": 2.45, "band_gap_eV": 1.5, "gap_is_direct": false, "least_direct_gap_eV": 1.57, "density_g_per_cm3": 4.88, "volume_Å3_per_atom": 30.86, "magnetic_order": "none", "formation_energy_with_spin_orbit_eV_per_atom": -0.421, "band_gap_with_spin_orbit_eV": 1.44, "least_direct_gap_with_spin_orbit_eV": 1.47, "dimensions_of_bonding": 1, "is_polar": false, "nearest_neighbours_Å": {"Te–Cl": 2.53, "Te–Te": 2.68}, "neighbours": {"Te1": "2 Cl at 2.53 and 2.54 Å (176° apart) and 2 Te at 2.86 and 2.90 Å", "Te2": "2 Te at 2.68 and 2.90 Å (101° apart)", "Te3": "2 Te at 2.68 and 2.86 Å (104° apart)", "Cl1": "1 Te at 2.54 Å", "Cl2": "1 Te at 2.53 Å"}, "lowest_mixture_of_other_formulas": [{"formula": "Te2Cl", "space_group": "Pnma", "share_of_atoms": 0.857, "formation_energy_eV_per_atom": -0.337, "structure_is_from": "the Materials Project"}, {"formula": "TeCl4", "space_group": "C2/c", "share_of_atoms": 0.143, "formation_energy_eV_per_atom": -0.803, "structure_is_from": "the Materials Project"}], "energy_above_that_mixture_meV_per_atom": -18}, "measured": ["Measured at an unlisted temperature: a = 7.039 Å, b = 8.635 Å, c = 11.211 Å and β = 117.35° (Kniep et al., Zeitschrift für anorganische und allgemeine Chemie 422, 17, 1976; COD 1522083). The relaxed volume is 2.0% larger. In the measured cell, the relaxed fractional coordinates put every atom within 0.04 Å of its measured place.", "Measured: band gap 1.52 eV.", "Measured: density 4.9 g/cm³ (pycnometry).", "Measured: density 4.9 g/cm³ (single crystal, observed density, direct density measurement).", "Measured: formation enthalpy -0.31951 eV/atom (298.15 K, e.m.f.).", "Measured: formation enthalpy -154 kJ/mol (298 K, e.m.f. of galvanic cells).", "Measured: optical gap 1.52 eV (single crystal, 300 K, allowed transition, optical absorption).", "Measured: volume 30.26 Å³/atom (diffraction)."], "structure": {"cell": {"a": 7.111, "b": 8.686, "c": 11.315, "beta": 117.98}, "sites": [["Te", "4e", 0.0096, 0.2462, 0.415], ["Te", "4e", 0.3005, 0.6595, 0.3547], ["Te", "4e", 0.3063, 0.1469, 0.8295], ["Cl", "4e", 0.2188, 0.5128, 0.6683], ["Cl", "4e", 0.2432, 0.0094, 0.4857]], "relaxed_in": "r²SCAN+rVV10", "before_relaxation": {"source": "a measured one from the Crystallography Open Database", "space_group": "P2_1/c", "cell": {"a": 7.039, "b": 8.635, "c": 11.211, "beta": 117.35}, "sites": [["Te", "4e", 0.0107, 0.2474, 0.4145], ["Te", "4e", 0.2966, 0.6602, 0.3509], ["Te", "4e", 0.3043, 0.147, 0.8269], ["Cl", "4e", 0.2199, 0.5117, 0.6671], ["Cl", "4e", 0.2421, 0.0112, 0.484]]}}, "notes_on_the_results": {"notes": ["The strongest bonds, judged by their lengths, form chains, and the shortest contact between those is Te–Te at 3.35 Å.", "The relaxed crystal is itself among the listed phases, one from the Materials Project, and the Materials Project or the COD lists a sample in its space group.", "No moments survive from a start with parallel spins.", "The band gap is indirect, from a point near k = (0.5, 0.33, 0) to a point near k = (0.33, 0, −0.67). The least direct gap lies at a point near k = (0.5, 0, −0.17). Here k is in the reciprocal axes of the conventional cell."]}, "run_times": {"relaxation_and_ground_state": ["r²SCAN+rVV10 single point (20 atoms, 16 k-points, spin-polarised): 13 s on 16 vCPUs (AMD EPYC).", "r²SCAN+rVV10 single point (20 atoms, 12 k-points): 18 s on 4 vCPUs (AMD EPYC).", "r²SCAN+rVV10 relaxation, 2 runs (20 atoms): 24 s (72 k-points, 2 steps) and 28 s (16 k-points, 12 steps) on 16 vCPUs (AMD EPYC).", "r²SCAN+rVV10 single point with band energies, 2 runs (20 atoms, 16 k-points): 22 s (bands at 61 k-points) and 25 s (bands at 69 k-points) on 16 vCPUs (AMD EPYC).", "r²SCAN+rVV10+SOC single point with band energies (20 atoms, 12 k-points, bands at 14 k-points): 24 s on 16 vCPUs (AMD EPYC).", "Together these used 37 vCPU-minutes."]}}